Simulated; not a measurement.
{"formula": "NaGdRe4O16·4H2O", "space_group": "P-4n2", "property": "electric field gradients and quadrupole couplings", "method": {"name": "r²SCAN", "program": "dft", "known_error": "In our tests on 74 crystals, none a known magnet or with a U, 83 quadrupole couplings lay typically 10% from the measured ones, but small ones can be far off, and in four salts with nearly degenerate d orbitals Fe's Mössbauer splittings were mostly 1.6 to 3 times too large."}, "notes": ["The gradients are for atoms at rest. Vzz is the tensor's principal value of largest size. A coupling is the size of eQVzz/h, for the isotope's tabulated quadrupole moment Q (Stone, IAEA, INDC(NDS)-0833, 2021). A site's number counts its element's sites in the structure's order. The gradients are calculated with harder PAW data than usual, which can change the gradients at elements other than Re by about a tenth.", "Spin–orbit coupling is left out, which can move the gradients at and beside Gd and Re. In our tests it moved some heavy elements' by next to nothing, and Bi's in Bi₂Se₃ by over half.", "The gradient at Gd is less sure than the known error says: in our tests on three metals, Gd's was 0.4 to 1.6 times the measured one.", "The gradients are those of the magnetic state, whose order, uneven filling of the orbitals or slight distortion can give a site a gradient or an asymmetry that the structure's symmetry forbids. Where it makes a site's atoms differ, the largest is given. An NQR line leaves out the hyperfine field of that order, which would split it.", "Our tests had no ²H. Where water or a CH₃, NH₃ or NH₄ group turns, a measured coupling is an average, and can be far smaller.", "The remaining notes are on the crystal's structure and ground state.", "The gap in r²SCAN is typically 20 to 30% too narrow, by our tests.", "r²SCAN can choose the wrong magnetic order, or give one to a crystal that really has none."], "caution": "The crystal's structure or ground state is in some doubt; see the notes after the results.", "structure": {"cell": {"a": 12.476, "c": 5.731}, "sites": [["Na", "2a", 0, 0, 0], ["Gd", "2c", 0, 0.5, 0.25], ["Re", "8i", 0.0918, 0.2098, 0.4445], ["O", "8i", 0.0225, 0.141, 0.6562], ["O", "8i", 0.0511, 0.1699, 0.1696], ["O", "8i", 0.0591, 0.6463, 1.014], ["O", "8i", 0.0631, 0.3463, 0.4656], ["O", "8i", 0.1913, 0.7726, 0.5168], ["H", "8i", 0.0225, 0.7151, 0.0175], ["H", "8i", 0.1352, 0.6618, -0.0074]], "relaxed_in": "r²SCAN", "starting_structure": "a measured one from the Crystallography Open Database"}, "values": {"sites": {"Na": {"Vzz_1e21_V_per_m2": 0.36, "asymmetry": 0.0, "isotope": "23Na", "quadrupole_coupling_size_MHz": 0.913, "highest_NQR_line_MHz": 0.456}, "Gd": {"Vzz_1e21_V_per_m2": -9.65, "asymmetry": 0.62, "isotope": "155Gd", "quadrupole_coupling_size_MHz": 296, "highest_NQR_line_MHz": 157}, "Re": {"Vzz_1e21_V_per_m2": 8.51, "asymmetry": 0.15, "Vzz_axis": "at 78° to its shortest bond (to O)", "isotope": "187Re", "quadrupole_coupling_size_MHz": 399, "highest_NQR_line_MHz": 119}, "O1": {"Vzz_1e21_V_per_m2": 2.42, "asymmetry": 0.36, "isotope": "17O", "quadrupole_coupling_size_MHz": 1.5, "highest_NQR_line_MHz": 0.438}, "O2": {"Vzz_1e21_V_per_m2": 2.83, "asymmetry": 0.37, "isotope": "17O", "quadrupole_coupling_size_MHz": 1.75, "highest_NQR_line_MHz": 0.512}, "O3": {"Vzz_1e21_V_per_m2": -14.2, "asymmetry": 0.71, "isotope": "17O", "quadrupole_coupling_size_MHz": 8.78, "highest_NQR_line_MHz": 2.44}, "O4": {"Vzz_1e21_V_per_m2": 4.13, "asymmetry": 0.12, "isotope": "17O", "quadrupole_coupling_size_MHz": 2.56, "highest_NQR_line_MHz": 0.764}, "O5": {"Vzz_1e21_V_per_m2": 3.16, "asymmetry": 0.3, "isotope": "17O", "quadrupole_coupling_size_MHz": 1.95, "highest_NQR_line_MHz": 0.576}, "H1": {"Vzz_1e21_V_per_m2": 3.71, "asymmetry": 0.13, "isotope": "2H", "quadrupole_coupling_size_MHz": 0.256, "highest_NQR_line_MHz": 0.2}, "H2": {"Vzz_1e21_V_per_m2": 3.42, "asymmetry": 0.14, "isotope": "2H", "quadrupole_coupling_size_MHz": 0.236, "highest_NQR_line_MHz": 0.186}}}, "ground_state": {"method": "r²SCAN", "program": "dft", "energy_above_hull_meV_per_atom": 4, "magnetic_order": "ferromagnetic", "kind_of_order_is_decided_in_this_method": false}, "notes_on_the_results": {"notes": ["Among the atoms of Re, Vzz lies along 8 different directions.", "By Löwdin's projections, Re's d orbitals hold 4.58 electrons, and dxy + dx²−y² − (dxz + dyz)/2 − dz² is +0.04, with z along the axis of Vzz. These counts move charge from anions to cations, so they compare only between sites with like neighbours, and to about 0.03 electron. A positive imbalance makes Vzz more positive, but uneven p orbitals, which aren't counted, often outweigh it.", "The remaining notes are on the crystal's structure and ground state.", "The crystal's relaxation moved far from the starting structure.", "The magnetic order is undecided, since the lowest states are too close to rank with confidence."]}, "run_times": {"this_property": ["r²SCAN single point with electric field gradients (68 atoms, 63 k-points, spin-polarised, 800 eV cutoff): 9.8 min on 16 vCPUs (AMD EPYC).", "r²SCAN single point (68 atoms, 63 k-points, spin-polarised): 4.5 min on 16 vCPUs (AMD EPYC).", "Together these used 3.8 vCPU-hours."]}}